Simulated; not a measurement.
{"formula": "Ti4VN5", "space_group": "C2/m", "property": "Bader charges", "method": {"name": "r²SCAN, with Bader's analysis of the density", "program": "our DFT code", "known_error": "In our tests on over 100 crystals, our DFT code's and VASP's mean charges of an element differed by 0.01 e in the median, and by about 0.3 e at most, in perchlorates, where our DFT code's match a calculation with all the electrons."}, "notes": ["A Bader charge is not an oxidation state: in a salt it's usually smaller, and in an alloy it also counts how the atoms share the space.", "Our own script averages the atoms' charges, and gives any maximum of the density on a bond between two like atoms of a non-metal or metalloid to those atoms.", "Electrons between the atoms, as in an electride, count as an atom's unless the density has a maximum there.", "The remaining notes are on the crystal's structure and ground state.", "A non-collinear magnetic order, of which none was calculated, may be lower.", "r²SCAN can give a metal moments that are too large, or that the real one lacks, and can choose the wrong order."], "caution": "The crystal's structure or ground state is in some doubt; see the notes after the results.", "values": {"mean_charges_e": {"Ti": 1.86, "V": 1.57, "N": -1.81}, "mean_basin_volumes_Å3": {"Ti": 7.6, "V": 8.1, "N": 11.1}}, "structure": {"cell": {"a": 9.899, "b": 2.985, "c": 7.311, "beta": 119.56}, "sites": [["Ti", "4i", 0.2041, 0, 0.802], ["Ti", "4i", 0.4029, 0, 0.6045], ["V", "2a", 0, 0, 0], ["N", "2c", 0, 0, 0.5], ["N", "4i", 0.2005, 0, 0.3007], ["N", "4i", 0.3987, 0, 0.1009]], "relaxed_in": "r²SCAN", "starting_structure": "a calculated one from the Alexandria database"}, "ground_state": {"method": "r²SCAN", "program": "our DFT code", "energy_above_hull_meV_per_atom": 12, "magnetic_order": "antiferromagnetic"}, "notes_on_the_results": {"notes": ["The remaining notes are on the crystal's structure and ground state.", "In its magnetic order, a distortion shifts atoms by up to 0.02 Å, which is averaged out in the structure that is given."]}, "run_times": {"this_property": ["Our DFT code, r²SCAN single point with Bader charges (40 atoms, 320 k-points, spin-polarised): 5.6 min on 16 vCPUs (AMD EPYC)."]}}